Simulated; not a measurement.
{"formula": "InSbS", "space_group": "C2/m", "property": "point defect", "of": {"defect": "Br on S's site"}, "method": {"name": "HSE06 supercell at one k-point, with the atoms held where r²SCAN+rVV10 left them after a search in PBEsol, and corrected for its size", "program": "VASP 6.6.1, with our DFT code for the band gap and the permittivities, and pydefect 0.10.1 for the correction", "known_error": "Twenty donors' levels were 0.13 eV from measured ones on average, but the eight deeper than 0.1 eV were 0.3 off and the worst 1.2."}, "notes": ["Charges from +1 to −3 were calculated, in a supercell of 48 atoms whose images lie 11.2 Å apart. There, at one mean-value k-point, away from Γ, VASP relaxed 20 defect structures with PBEsol, and then, with r²SCAN+rVV10, the best at each charge that the defect held. A relaxation stops, often at its first step in the second functional, once it is predicted to gain under 4 meV more in the first or 8 meV in the second, and that gain is counted. One that runs out of steps may have up to 50 meV left. The size correction (after Kumagai and Oba) uses a static permittivity of 7.8 to 12.8 by axis.", "Only the nearest neighbours are listed, so longer bonds may be left out.", "The remaining notes are on the crystal's structure and ground state.", "Without spin–orbit coupling, a narrow gap in r²SCAN+rVV10 of a compound of Sb, Te, Hg or Tl can be too wide as well as too narrow."], "caution": "The crystal's structure or ground state is in some doubt; see the notes after the results.", "structure": {"cell": {"a": 12.235, "b": 3.984, "c": 7.87, "beta": 112.81}, "sites": [["In", "4i", 0.176, 0, 0.1063], ["Sb", "4i", 0.1584, 0, 0.448], ["S", "4i", 0.3891, 0, 0.1122]], "relaxed_in": "r²SCAN+rVV10", "starting_structure": "a calculated one from the Alexandria database"}, "values": {"host_band_gap_eV": 1.41, "stable_charges": [1, -1], "further_charges_may_be_stable": true, "transition_levels": [{"charges": "+1/-1", "above_valence_band_eV": 1.17, "below_conduction_band_eV": 0.24}]}, "ground_state": {"method": "r²SCAN+rVV10", "program": "our DFT code", "energy_above_hull_meV_per_atom": 57, "magnetic_order": "none"}, "notes_on_the_results": {"notes": ["VASP then ran HSE06 on five of the defect's structures and on the perfect cell, with the atoms held. Those are the states that were stable in r²SCAN or might become so, and the hybrid hasn't tested any other charge. The valence-band top is the perfect cell's highest level, moved by r²SCAN's step from its k-point to the true top, and the gap of 1.4 eV is HSE06's by our DFT code. These values leave out spin–orbit coupling, which narrows the ground state's gap by 0.06 eV.", "As the Fermi level rises through the gap, the defect's charge goes from +1 to −1. (+1/−1) lies 1.17 eV above the valence-band top and 0.24 eV below the conduction-band bottom. It takes more than one electron at once, but there the charge 0 lies 0.05 eV higher, so near that a negative U isn't shown.", "Counting from the valence-band top, the study from r²SCAN+rVV10's energies, in the same gap, has (+1/−1) at 1.05 eV.", "At a charge of +1, it has 3 In at 2.81 to 2.87 Å, where S had 3 In at 2.55 to 2.59 Å. At a charge of −1, it has 3 In at 2.76 to 3.19 Å, where S had 3 In at 2.55 to 2.59 Å, and lies 0.6 Å off the site.", "The remaining notes are on the crystal's structure and ground state.", "The crystal lies 57 meV per atom above another structure of this formula, one from our own calculations in space group Pnma."]}, "run_times": {"this_property": ["Our DFT code, r²SCAN single point, 2 runs (6 atoms): 3 s (60 k-points) and 10 s (240 k-points) on 4 vCPUs.", "Our DFT code, r²SCAN single point with band energies (6 atoms, 60 k-points, bands at 114 k-points): 4 s on 16 vCPUs (AMD EPYC).", "Our DFT code, r²SCAN single point with band energies, 4 runs (6 atoms): from 3 s (60 k-points, bands at 11 k-points) to 12 s (108 k-points, bands at 4 k-points) on 4 vCPUs, summing to 24 s.", "Our DFT code, HSE06 single point with band energies (6 atoms, 108 k-points, bands at 5 k-points): 82 s on 16 vCPUs (AMD EPYC).", "Our DFT code, r²SCAN DFPT Γ-point phonons, permittivity and Born charges with their ground state (6 atoms, 108 k-points, further k-points of its own for the field's response): 32 s on 16 vCPUs (AMD EPYC).", "pydefect, finite-size charge corrections, 26 runs: 2 to 4 s each on 4 vCPUs, summing to 61 s.", "Its runs, timed or not, include those on the perfect crystal, and the semilocal search for the defect's structures."]}}